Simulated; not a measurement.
{"material": "amorphous SiO₂/largely crystalline HfO₂ with an oxide layer of 75% Sc and 25% V", "family": "dipole layers between amorphous silica and largely crystalline hafnia", "design": {"dopant": "V", "codopant": "Sc", "share": 75}, "added_cations_1e14_per_cm2": {"Sc": 5.44, "V": 1.81}, "method": "Learned potentials made this structure. NEP89 quenched the two films, and PET-MAD relaxed them, and then, with every mass set to 25 u, melted the middle of the stack at 5000 K, held it at 3200 K for 4.5 ps, cooled it to 1400 K in 9 ps and then to 100 K, and relaxed it. r²SCAN at 500 eV (PAW, Γ point, dipole correction) then relaxed it for up to 12 steps, towards 0.12 eV/Å. Atoms tagged 0 stayed where the potentials put them, and those tagged 2 moved as one body. The undoped stacks' and crystalline oxides' values were calculated beforehand in the DFT code, with the same PAW files. A threshold shift is the vacuum step of a blank, which is the same stack with a layer of HfO₂, less this stack's.", "check_against_measurements": "This method missed its check: for six elements, differences between mean shifts were 0.32 V off, where 0.25 was allowed and predicting no change gives 0.44. That supports a large change's direction, and not its size. The other quantities are unchecked. Measured with Sc alone, in other stacks: −0.05 V for a whole film of its oxide, with fixed charge taken out (Adachi et al., ECS Transactions 11(4), 157, 2007). No measured shift was compared for V.", "limits": "There is no silicon channel, gate metal or fixed charge, and the layer was put at the interface by hand. The potentials have no explicit long-range electrostatics. PET-MAD's energies favour large dipoles more than r²SCAN's do, so it probably exaggerates differences between layers. The slab's free faces can set its gap. The melt's height is fixed by an assumed volume for each oxide, which the added thickness mostly repeats.", "note": "This is one small glass. Its step scatters from glass to glass by 0.6 to 1.2 V, depending on the layer, so only the mean of many is a prediction. A state's shares are as the DFT code divides it among the atoms, and another division would give other shares.", "zero_of_the_shifts": "The blank only adds HfO₂ to HfO₂, which should shift nothing, yet its vacuum step lies 0.26 ± 0.05 V from that of the stack with no layer, for an unknown cause. So the zero of these shifts is unsure by about that much, and those from the blank were mostly more negative than the measured ones. This layer's mean shift is negative from the blank and positive from the stack with no layer, so the calculation doesn't show which way it moves a threshold.", "threshold_shift_of_all_cells_V": {"mean": -0.195, "standard_error": 0.083, "cells": 126, "mean_from_the_stack_with_no_layer": 0.074}, "r2SCAN": {"vacuum_step_hafnia_less_silica_eV": -0.586, "slab_gap_eV": 2.373, "highest_filled_state_shares": {"O": 0.95, "Si": 0.0, "Hf": 0.05, "V": 0.0, "Sc": 0.01}, "lowest_empty_state_shares": {"O": 0.27, "Si": 0.01, "Hf": 0.02, "V": 0.69, "Sc": 0.01}, "threshold_shift_V": -0.765, "largest_force_left_eV_per_angstrom": 0.083, "dopants": {"Sc": {"effective_coordination_number": 4.53, "oxygen_bond_angstrom": 2.059, "share_of_its_oxygens_on_Si": 0.25, "share_of_its_oxygens_on_Hf": 0.75}, "V": {"effective_coordination_number": 3.89, "oxygen_bond_angstrom": 1.711, "share_of_its_oxygens_on_Si": 0.38, "share_of_its_oxygens_on_Hf": 0.38}}, "Si_O_Si_bridges": 41, "oxygens_on_one_Si": 14, "O_O_bonds": 0}, "structure_from_the_learned_potentials": {"cell_angstrom": [10.5, 10.5, 29.0], "elements": "O O O O Si O O Si O Si O Si O O O O O Si Si O O Si Si Si O Si O O O Si O O O Si Si O O O Si O Si O O Si O Si O O Si O O O O O Si O O O O O O Si O Si Si O O O Si O O Si O O Hf O O O O O Hf O Hf Hf O O O Hf Hf O Hf Hf O O Hf Hf O O O O O O O O O Hf O O Hf Hf O O O O O O O Hf O O O Hf Hf Hf O Hf Hf O O O Hf O O O Hf O O O Hf O Hf O Hf O O O O V O O O Sc O Sc V Sc O Sc Sc O O O O O O Sc", "tags": "1110101011001110101010100111111101010000011100000000000110011100111100011122121222121121222221111111221212212122121121211121112222122112211121221111111111111111111111", "positions_angstrom": [[1.671, 5.835, 11.287], [8.014, 8.278, 9.966], [6.533, 4.319, 11.489], [5.884, 2.443, 5.656], [10.179, 0.813, 10.28], [0.564, 1.267, 5.571], [4.686, 2.614, 11.899], [8.22, 1.629, 8.456], [8.574, 5.858, 9.47], [3.17, 5.718, 10.639], [4.979, 0.571, 7.421], [3.121, 4.092, 7.839], [8.83, 1.462, 13.448], [0.198, 10.047, 9.394], [5.143, 9.675, 15.054], [8.508, 2.124, 5.416], [8.434, 9.381, 12.406], [9.2, 8.319, 6.033], [1.298, 8.91, 9.014], [8.0, 7.351, 5.427], [5.553, 0.86, 10.043], [5.835, 0.018, 8.674], [9.478, 10.493, 13.043], [1.862, 1.843, 8.933], [3.276, 1.653, 5.787], [4.09, 8.115, 9.082], [7.271, 6.891, 12.141], [3.204, 4.871, 9.261], [1.278, 8.192, 12.512], [0.771, 7.181, 11.404], [9.65, 6.957, 11.737], [0.767, 7.681, 9.89], [7.012, 6.582, 7.704], [8.284, 8.004, 11.572], [3.934, 6.487, 6.326], [2.882, 9.189, 9.336], [9.583, 1.3, 7.653], [5.411, 6.386, 5.631], [4.66, 1.943, 6.606], [0.157, 7.94, 5.384], [6.974, 6.236, 6.103], [8.694, 1.471, 10.009], [3.105, 1.634, 9.987], [5.167, 4.092, 12.294], [1.915, 0.639, 7.842], [9.534, 1.0, 6.049], [1.792, 3.168, 7.971], [2.84, 7.321, 5.466], [8.152, 7.243, 8.664], [7.395, 0.229, 8.268], [2.162, 9.77, 5.58], [4.149, 7.168, 7.767], [7.429, 4.682, 5.784], [3.195, 5.057, 6.551], [1.643, 8.293, 5.964], [4.157, 0.232, 12.254], [3.939, 7.121, 10.344], [9.048, 9.944, 5.782], [7.467, 2.858, 7.698], [10.198, 9.861, 14.356], [4.0, 5.081, 11.837], [5.912, 9.974, 16.507], [4.41, 3.12, 7.695], [1.981, 0.748, 6.196], [4.335, 1.324, 11.014], [0.632, 2.042, 9.913], [5.458, 8.979, 8.981], [10.44, 0.381, 11.807], [7.337, 3.072, 6.09], [9.196, 7.953, 7.636], [1.437, 8.235, 7.56], [9.452, 2.992, 13.226], [2.182, 0.902, 17.999], [0.384, 8.528, 19.891], [2.202, 0.473, 23.188], [0.45, 6.872, 23.612], [4.089, 5.837, 19.408], [2.206, 9.72, 21.604], [7.538, 8.634, 19.977], [5.703, 9.727, 21.6], [9.201, 0.474, 23.186], [5.703, 7.2, 21.801], [9.12, 9.879, 19.474], [5.702, 0.477, 23.185], [5.379, 8.817, 17.57], [0.518, 1.961, 16.154], [5.702, 1.95, 21.795], [8.237, 5.213, 11.29], [7.454, 8.314, 22.084], [7.453, 4.431, 23.557], [5.702, 5.726, 23.189], [0.454, 3.059, 22.086], [3.954, 4.43, 23.561], [0.404, 0.576, 19.734], [0.41, 7.369, 18.084], [7.437, 2.121, 18.166], [6.8, 5.352, 15.815], [3.913, 3.332, 19.98], [2.253, 8.614, 17.993], [0.416, 5.904, 19.617], [0.453, 4.429, 23.558], [9.203, 7.195, 21.792], [7.344, 0.576, 19.429], [7.456, 6.874, 23.611], [7.308, 5.762, 19.359], [7.453, 3.064, 22.084], [2.203, 7.192, 21.798], [9.383, 6.045, 17.545], [3.951, 8.312, 22.088], [9.126, 4.928, 19.442], [7.453, 9.681, 23.559], [0.451, 9.679, 23.555], [9.131, 3.532, 17.94], [2.203, 1.942, 21.797], [7.406, 3.25, 19.892], [3.99, 8.48, 19.94], [3.95, 6.872, 23.616], [8.642, 4.619, 16.16], [9.204, 1.945, 21.797], [2.144, 6.123, 17.826], [4.057, 0.513, 19.637], [2.179, 4.714, 19.477], [3.952, 3.063, 22.086], [3.882, 7.446, 18.193], [0.409, 4.675, 15.705], [0.531, 2.055, 18.342], [2.202, 5.723, 23.19], [5.702, 4.478, 21.602], [3.952, 1.622, 23.612], [3.954, 9.681, 23.561], [2.23, 10.003, 19.491], [7.452, 1.624, 23.61], [9.2, 9.723, 21.601], [4.312, 6.159, 16.496], [5.724, 4.633, 19.539], [9.204, 4.472, 21.6], [0.452, 1.62, 23.616], [0.455, 3.363, 19.936], [2.315, 5.853, 15.8], [5.302, 4.455, 13.9], [9.202, 5.725, 23.184], [3.202, 6.993, 14.398], [0.454, 8.309, 22.083], [2.205, 4.471, 21.605], [8.804, 4.085, 14.215], [5.566, 3.404, 17.86], [2.171, 3.404, 18.001], [4.162, 0.309, 14.064], [0.578, 2.877, 13.586], [7.519, 2.802, 16.159], [2.751, 3.812, 15.244], [5.249, 6.339, 14.782], [2.613, 10.382, 14.523], [5.754, 3.441, 15.734], [1.144, 3.207, 15.193], [3.862, 2.011, 18.383], [9.21, 0.996, 17.839], [1.642, 8.564, 14.351], [5.781, 9.785, 19.588], [7.467, 9.889, 16.125], [0.976, 7.396, 15.863], [5.636, 0.908, 17.271], [9.688, 8.97, 17.658], [9.346, 3.642, 11.762], [4.617, 1.772, 14.689], [9.341, 10.262, 16.219]]}, "structure_after_r2SCAN": {"cell_angstrom": [10.5, 10.5, 29.0], "elements": "O O O O Si O O Si O Si O Si O O O O O Si Si O O Si Si Si O Si O O O Si O O O Si Si O O O Si O Si O O Si O Si O O Si O O O O O Si O O O O O O Si O Si Si O O O Si O O Si O O Hf O O O O O Hf O Hf Hf O O O Hf Hf O Hf Hf O O Hf Hf O O O O O O O O O Hf O O Hf Hf O O O O O O O Hf O O O Hf Hf Hf O Hf Hf O O O Hf O O O Hf O O O Hf O Hf O Hf O O O O V O O O Sc O Sc V Sc O Sc Sc O O O O O O Sc", "tags": "1110101011001110101010100111111101010000011100000000000110011100111100011122121222121121222221111111221212212122121121211121112222122112211121221111111111111111111111", "positions_angstrom": [[1.608, 5.799, 11.241], [7.967, 8.253, 9.97], [6.48, 4.374, 11.254], [5.884, 2.443, 5.656], [10.168, 0.762, 10.217], [0.564, 1.267, 5.571], [4.751, 2.584, 11.869], [8.22, 1.629, 8.456], [8.59, 5.865, 9.471], [3.118, 5.715, 10.614], [4.979, 0.571, 7.421], [3.121, 4.092, 7.839], [8.823, 1.42, 13.288], [0.161, 10.018, 9.3], [5.121, 9.529, 14.805], [8.508, 2.124, 5.416], [8.366, 9.366, 12.371], [9.2, 8.319, 6.033], [1.282, 8.891, 9.009], [8.0, 7.351, 5.427], [5.57, 0.873, 10.025], [5.835, 0.018, 8.674], [9.471, 10.446, 12.94], [1.862, 1.843, 8.933], [3.276, 1.653, 5.787], [4.075, 8.11, 9.088], [7.239, 6.861, 12.19], [3.179, 4.895, 9.231], [1.321, 8.164, 12.433], [0.731, 7.16, 11.37], [9.62, 6.952, 11.742], [0.714, 7.662, 9.858], [7.012, 6.582, 7.704], [8.23, 7.97, 11.578], [3.934, 6.487, 6.326], [2.858, 9.176, 9.348], [9.583, 1.3, 7.653], [5.411, 6.386, 5.631], [4.66, 1.943, 6.606], [0.157, 7.94, 5.384], [6.974, 6.236, 6.103], [8.686, 1.425, 9.999], [3.119, 1.674, 9.964], [5.179, 4.099, 12.146], [1.915, 0.639, 7.842], [9.534, 1.0, 6.049], [1.792, 3.168, 7.971], [2.84, 7.321, 5.466], [8.152, 7.243, 8.664], [7.395, 0.229, 8.268], [2.162, 9.77, 5.58], [4.149, 7.168, 7.767], [7.429, 4.682, 5.784], [3.195, 5.057, 6.551], [1.643, 8.293, 5.964], [4.102, 0.205, 12.159], [3.908, 7.113, 10.35], [9.048, 9.944, 5.782], [7.467, 2.858, 7.698], [10.241, 9.785, 14.198], [3.921, 5.01, 11.782], [5.933, 9.716, 16.246], [4.41, 3.12, 7.695], [1.981, 0.748, 6.196], [4.341, 1.324, 10.974], [0.628, 1.998, 9.906], [5.437, 8.984, 8.989], [10.455, 0.26, 11.711], [7.337, 3.072, 6.09], [9.196, 7.953, 7.636], [1.437, 8.235, 7.56], [9.442, 2.932, 12.985], [2.197, 0.63, 17.702], [0.458, 8.262, 19.61], [2.234, 0.187, 22.893], [0.482, 6.586, 23.318], [4.12, 5.561, 19.115], [2.238, 9.434, 21.309], [7.557, 8.381, 19.681], [5.735, 9.441, 21.306], [9.234, 0.188, 22.891], [5.735, 6.914, 21.506], [9.128, 9.634, 19.208], [5.734, 0.191, 22.89], [5.4, 8.516, 17.248], [0.573, 1.82, 15.861], [5.734, 1.664, 21.5], [8.241, 5.181, 11.269], [7.486, 8.028, 21.789], [7.485, 4.145, 23.262], [5.734, 5.44, 22.894], [0.486, 2.773, 21.791], [3.986, 4.145, 23.266], [0.415, 0.318, 19.426], [0.454, 7.111, 17.828], [7.464, 1.894, 17.857], [6.901, 5.329, 15.614], [3.941, 3.052, 19.687], [2.306, 8.363, 17.684], [0.482, 5.631, 19.337], [0.485, 4.143, 23.263], [9.235, 6.909, 21.497], [7.397, 0.328, 19.126], [7.488, 6.588, 23.316], [7.352, 5.478, 19.089], [7.486, 2.778, 21.789], [2.235, 6.906, 21.503], [9.421, 5.821, 17.31], [3.984, 8.026, 21.793], [9.177, 4.654, 19.179], [7.485, 9.396, 23.264], [0.483, 9.393, 23.26], [9.17, 3.296, 17.646], [2.235, 1.656, 21.502], [7.436, 2.97, 19.597], [4.031, 8.202, 19.643], [3.983, 6.586, 23.321], [8.682, 4.478, 15.908], [9.236, 1.659, 21.502], [2.192, 5.87, 17.518], [4.068, 0.236, 19.346], [2.232, 4.438, 19.184], [3.984, 2.777, 21.791], [3.919, 7.182, 17.92], [0.43, 4.504, 15.432], [0.56, 1.805, 18.035], [2.234, 5.437, 22.895], [5.734, 4.192, 21.308], [3.984, 1.336, 23.317], [3.986, 9.395, 23.266], [2.239, 9.737, 19.199], [7.484, 1.338, 23.315], [9.232, 9.437, 21.306], [4.383, 5.834, 16.22], [5.758, 4.371, 19.272], [9.236, 4.186, 21.305], [0.485, 1.335, 23.321], [0.485, 3.09, 19.636], [2.381, 5.697, 15.5], [5.392, 4.476, 13.721], [9.234, 5.439, 22.889], [3.305, 7.008, 14.276], [0.486, 8.023, 21.788], [2.237, 4.185, 21.31], [8.788, 4.102, 13.889], [5.585, 3.154, 17.598], [2.212, 3.142, 17.701], [4.159, 0.274, 13.957], [0.565, 2.807, 13.312], [7.493, 2.722, 15.87], [2.792, 3.706, 14.925], [5.376, 6.344, 14.604], [2.62, 10.392, 14.46], [5.736, 3.471, 15.546], [1.194, 3.063, 14.912], [3.891, 1.734, 18.088], [9.23, 0.759, 17.509], [1.733, 8.497, 14.268], [5.814, 9.544, 19.295], [7.464, 9.575, 15.81], [0.978, 7.205, 15.597], [5.701, 0.604, 17.075], [9.689, 8.685, 17.434], [9.3, 3.533, 11.502], [4.661, 1.699, 14.63], [9.325, 9.95, 16.007]]}, "run_times": ["melt and quench of 2 cells with the learned potential PET-MAD, 64 runs (166 atoms): 2,687 to 6,491 s each on 4 vCPUs (AMD EPYC, Intel Xeon).", "r²SCAN relaxation, 128 runs (166 atoms): 112 to 1,077 s each on 16 vCPUs (AMD EPYC, Intel Xeon).", "HSE06 single point, 4 runs (166 atoms): 555 to 1,062 s each on 16 vCPUs (AMD EPYC, Intel Xeon)."]}